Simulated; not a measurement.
{"formula": "Ba2MnTeSe2", "space_group": "Pnma", "property": "phonon spectrum", "method": {"name": "harmonic phonons by finite displacements in r²SCAN+rVV10", "program": "The DFT code for the forces and phonopy 4.13 for the interpolation, with our own scripts for the force constants and sums", "known_error": "In our tests of r²SCAN on magnetic insulators, mostly with a U, the highest optical frequency at Γ, without any longitudinal shift, was typically 1% from the measured one and at worst 35% (17 crystals), and the entropy, which lacks the spins' part, up to 22% too low (4)."}, "notes": ["The force constants are from frozen waves at 8 distinct wavevectors, on a superlattice that is at least 9 Å across.", "Its magnetic state has less symmetry than its space group, as has any distortion that comes with it, which can split modes, and where it makes two kinds of one named point, the softer is listed.", "The LO–TO splitting is from Born charges and ε∞ found by perturbation theory with PBEsol+U, on the crystal as relaxed in PBEsol+U, with a U of 3.9 eV on Mn, so the longitudinal modes and the highest frequency are less sure than the rest.", "On a superlattice under 10 Å across the displacements may be off by 5% or more, since it has few of the long waves on which they rest.", "The sums over the modes are given whether or not the crystal survives to each temperature, and leave out anharmonicity, thermal expansion and the spins' part.", "An instability between the calculated wavevectors could be missed, as could a weak one to a uniform strain.", "The Debye temperature is that of a Debye spectrum with the same mean frequency, and can lie far from the usual one, which rests on the sound waves.", "The dispersion's lines are in the reciprocal axes of the conventional cell, and run from Γ up to the wave that doubles the primitive cell. A point with * is interpolated, which is least sure for the lowest branches, and can make a real mode imaginary. At ζ = 0 the longitudinal modes have their shift for that direction. On a superlattice under 10 Å across, a low mode with * can be off by half or more, as one was in our test of HfVGe. The moments make some equivalent directions unlike. Each line is only one of those, and its indices don't say which.", "Wavevectors q are in the reciprocal axes of the conventional cell.", "The values leave out spin–orbit coupling.", "The remaining notes are on the crystal's structure and ground state.", "Without a U, the gap in r²SCAN+rVV10 of a compound with moments on an open d shell can be several times too narrow.", "r²SCAN+rVV10 can choose the wrong magnetic order, or give one to a crystal that really has none."], "structure": {"cell": {"a": 9.248, "b": 4.597, "c": 18.074}, "sites": [["Ba", "4c", 0.0826, 0.25, 0.2122], ["Ba", "4c", 0.2274, 0.25, 0.9573], ["Mn", "4c", 0.1354, 0.25, 0.6371], ["Te", "4c", 0.0034, 0.25, 0.4016], ["Se", "4c", 0.1823, 0.25, 0.7734], ["Se", "4c", 0.3768, 0.25, 0.5733]], "relaxed_in": "r²SCAN+rVV10", "starting_structure": "a calculated one from the Materials Project"}, "values": {"has_imaginary_modes": false, "highest_frequency_cm-1": 239, "optical_frequencies_at_gamma_cm-1": [33, 33, 37, 38, 52, 54, 57, 57, 59, 61, 62, 62, 66, 66, 68, 70, 73, 75, 77, 78, 79, 79, 79, 85, 86, 88, 89, 91, 92, 94, 97, 98, 101, 101, 103, 103, 103, 104, 107, 108, 109, 112, 114, 114, 114, 115, 116, 116, 125, 125, 131, 133, 140, 146, 147, 150, 153, 191, 191, 192, 192, 211, 214, 217, 217, 220, 223, 224, 239], "frequencies_at_zone_boundary_cm-1": {"q = (0, 0, 1/2)": [18, 18, 19, 19, 32, 32, 48, 48, 50, 50, 57, 57, 62, 62, 63, 63, 68, 68, 72, 72, 77, 77, 80, 80, 81, 81, 84, 84, 90, 90, 93, 93, 96, 96, 97, 97, 100, 100, 103, 103, 107, 107, 111, 111, 113, 113, 114, 114, 116, 116, 123, 123, 128, 128, 144, 144, 148, 148, 151, 151, 191, 191, 192, 192, 213, 213, 217, 217, 222, 222, 239, 239], "q = (1/2, 0, 0)": [34, 34, 36, 36, 43, 43, 49, 49, 53, 53, 55, 55, 57, 57, 65, 65, 68, 68, 72, 72, 77, 77, 77, 77, 81, 81, 81, 81, 88, 88, 92, 92, 96, 96, 96, 96, 100, 100, 101, 101, 102, 102, 112, 112, 114, 114, 114, 114, 116, 116, 121, 121, 131, 131, 139, 139, 151, 151, 155, 155, 191, 191, 192, 192, 213, 213, 219, 219, 226, 226, 232, 232], "q = (1/2, 0, 1/2)": [35, 35, 36, 36, 39, 39, 48, 48, 57, 57, 58, 58, 58, 58, 63, 63, 66, 66, 71, 71, 76, 76, 78, 78, 80, 80, 81, 81, 86, 86, 90, 90, 96, 96, 100, 100, 101, 101, 101, 101, 104, 104, 108, 108, 114, 114, 114, 114, 117, 117, 119, 119, 132, 132, 139, 139, 152, 152, 154, 154, 191, 191, 192, 192, 214, 214, 216, 216, 229, 229, 230, 230], "q = (0, 1/2, 1/2)": [50, 50, 57, 57, 58, 58, 61, 61, 66, 66, 67, 67, 69, 69, 74, 74, 74, 74, 78, 78, 79, 79, 84, 84, 86, 86, 89, 89, 91, 91, 93, 93, 94, 94, 101, 101, 104, 104, 106, 106, 109, 109, 110, 110, 112, 112, 119, 119, 122, 122, 126, 126, 126, 126, 130, 130, 156, 156, 156, 156, 190, 190, 192, 192, 206, 206, 210, 210, 217, 217, 220, 220], "q = (0, 1/2, 0)": [50, 50, 56, 56, 58, 58, 62, 62, 63, 63, 67, 67, 69, 69, 74, 74, 75, 75, 77, 77, 80, 80, 81, 81, 88, 88, 89, 89, 91, 91, 92, 92, 98, 98, 98, 98, 105, 105, 106, 106, 109, 110, 110, 110, 112, 112, 119, 119, 122, 122, 123, 123, 128, 128, 129, 129, 156, 156, 156, 156, 190, 190, 192, 192, 206, 206, 210, 210, 217, 217, 220, 220], "q = (1/2, 1/2, 1/2)": [52, 52, 52, 52, 60, 60, 60, 60, 66, 66, 66, 66, 68, 68, 68, 68, 75, 75, 75, 75, 83, 83, 83, 83, 89, 89, 89, 89, 93, 93, 94, 94, 98, 98, 98, 98, 105, 105, 105, 105, 113, 113, 114, 114, 116, 116, 116, 116, 124, 124, 124, 124, 126, 126, 126, 126, 155, 155, 155, 155, 191, 191, 191, 191, 207, 207, 207, 207, 219, 219, 219, 219], "q = (1/2, 1/2, 0)": [53, 53, 53, 53, 59, 59, 59, 59, 65, 65, 65, 65, 68, 68, 68, 68, 76, 76, 77, 77, 81, 81, 81, 81, 89, 89, 90, 90, 94, 94, 94, 94, 98, 98, 98, 98, 105, 105, 105, 105, 114, 114, 114, 114, 116, 116, 117, 117, 123, 123, 123, 123, 126, 126, 126, 126, 155, 155, 155, 155, 191, 191, 191, 191, 207, 207, 207, 207, 219, 219, 219, 219]}, "dispersion_cm-1": {"(ζ, 0, 0)": {"ζ = 0": [0, 0, 0, 33, 33, 37, 38, 52, 54, 57, 57, 59, 61, 62, 63, 66, 66, 68, 70, 73, 75, 77, 78, 79, 79, 79, 86, 86, 88, 89, 91, 92, 95, 97, 98, 101, 101, 103, 103, 103, 107, 108, 109, 109, 112, 114, 114, 115, 116, 116, 125, 125, 131, 132, 133, 145, 146, 147, 150, 155, 191, 191, 192, 192, 211, 217, 217, 220, 223, 224, 228, 239], "ζ = 1/4*": [19, 19, 30, 36, 38, 39, 42, 52, 54, 54, 55, 56, 61, 62, 62, 64, 66, 69, 71, 75, 77, 77, 78, 79, 80, 81, 82, 84, 86, 87, 90, 92, 95, 98, 99, 100, 100, 101, 102, 103, 103, 103, 110, 111, 113, 114, 114, 115, 116, 118, 122, 124, 130, 131, 135, 143, 149, 149, 152, 155, 191, 191, 192, 192, 212, 215, 218, 220, 225, 226, 228, 237], "ζ = 1/2": [34, 34, 36, 36, 43, 43, 49, 49, 53, 53, 55, 55, 57, 57, 65, 65, 68, 68, 72, 72, 77, 77, 77, 77, 81, 81, 81, 81, 88, 88, 92, 92, 96, 96, 96, 96, 100, 100, 101, 101, 102, 102, 112, 112, 114, 114, 114, 114, 116, 116, 121, 121, 131, 131, 139, 139, 151, 151, 155, 155, 191, 191, 192, 192, 213, 213, 219, 219, 226, 226, 232, 232]}, "(0, ζ, 0)": {"ζ = 0": [0, 0, 0, 33, 33, 37, 38, 52, 54, 57, 57, 59, 61, 62, 62, 66, 66, 68, 70, 73, 75, 77, 78, 79, 79, 80, 85, 86, 88, 89, 91, 92, 94, 97, 98, 101, 101, 103, 103, 104, 104, 107, 108, 109, 112, 114, 114, 115, 116, 116, 125, 125, 131, 133, 139, 140, 146, 147, 150, 153, 191, 192, 192, 208, 211, 214, 217, 217, 220, 223, 224, 239], "ζ = 1/4*": [35, 41, 42, 46, 48, 50, 57, 58, 60, 62, 64, 64, 66, 66, 68, 68, 70, 73, 74, 76, 78, 80, 81, 81, 83, 86, 86, 88, 90, 90, 91, 94, 95, 97, 99, 101, 101, 103, 104, 104, 107, 108, 110, 110, 113, 114, 115, 117, 120, 121, 122, 123, 128, 131, 132, 137, 145, 148, 148, 149, 193, 193, 196, 201, 209, 211, 213, 217, 218, 218, 220, 227], "ζ = 1/2": [50, 50, 56, 56, 58, 58, 62, 62, 63, 63, 67, 67, 69, 69, 74, 74, 75, 75, 77, 77, 80, 80, 81, 81, 88, 88, 89, 89, 91, 91, 92, 92, 98, 98, 98, 98, 105, 105, 106, 106, 109, 110, 110, 110, 112, 112, 119, 119, 122, 122, 123, 123, 128, 128, 129, 129, 156, 156, 156, 156, 190, 190, 192, 192, 206, 206, 210, 210, 217, 217, 220, 220]}, "(0, 0, ζ)": {"ζ = 0": [0, 0, 0, 33, 33, 38, 38, 52, 54, 57, 57, 59, 61, 62, 62, 66, 66, 68, 70, 73, 75, 78, 78, 79, 79, 79, 85, 86, 88, 90, 91, 92, 94, 97, 98, 101, 102, 103, 103, 103, 104, 108, 109, 112, 112, 114, 114, 114, 115, 116, 123, 125, 125, 131, 140, 146, 146, 149, 150, 153, 191, 191, 192, 192, 212, 214, 217, 217, 220, 223, 239, 239], "ζ = 1/4*": [9, 10, 16, 27, 27, 42, 43, 45, 52, 56, 57, 57, 62, 62, 63, 65, 68, 68, 69, 74, 76, 78, 79, 79, 80, 80, 83, 87, 88, 90, 91, 94, 95, 97, 97, 98, 101, 102, 103, 103, 104, 108, 109, 112, 112, 113, 114, 114, 115, 116, 123, 124, 126, 129, 141, 145, 147, 150, 150, 153, 191, 191, 192, 192, 212, 214, 217, 217, 221, 222, 239, 239], "ζ = 1/2": [18, 18, 19, 19, 32, 32, 48, 48, 50, 50, 57, 57, 62, 62, 63, 63, 68, 68, 72, 72, 77, 77, 80, 80, 81, 81, 84, 84, 90, 90, 93, 93, 96, 96, 97, 97, 100, 100, 103, 103, 107, 107, 111, 111, 113, 113, 114, 114, 116, 116, 123, 123, 128, 128, 144, 144, 148, 148, 151, 151, 191, 191, 192, 192, 213, 213, 217, 217, 222, 222, 239, 239]}}, "density_of_states": {"bin_width_cm-1": 20, "percent_of_modes": [0, 2, 10, 18, 19, 18, 10, 6, 0, 5, 8, 3]}, "mean_frequency_cm-1": 111, "mean_frequency_by_element_cm-1": {"Ba": 84, "Mn": 166, "Te": 96, "Se": 120}, "debye_temperature_of_the_mean_frequency_K": 214, "widest_gap_cm-1": 34, "branch_groups": [{"branches": 60, "range_cm-1": [0, 156], "kinetic_energy_percent": {"Ba": 40, "Se": 35, "Te": 18}}, {"branches": 12, "range_cm-1": [190, 239], "kinetic_energy_percent": {"Mn": 65, "Se": 26}}], "zero_point_energy_meV_per_atom": 20.7, "vibrational_free_energy_meV_per_atom": {"50 K": 20, "100 K": 13, "200 K": -15, "298 K": -55, "600 K": -221, "1000 K": -500}, "vibrational_entropy_J_per_K_mol_atoms": {"50 K": 7.3, "100 K": 18.7, "200 K": 33.9, "298 K": 43.4, "600 K": 60.6, "1000 K": 73.3}, "isochoric_heat_capacity_J_per_K_mol_atoms": {"50 K": 12.5, "100 K": 19.9, "200 K": 23.4, "298 K": 24.2, "600 K": 24.8, "1000 K": 24.9}, "isochoric_specific_heat_at_298_K_J_per_g_K": 0.236, "mean_on_site_force_constant_N_per_m": {"Ba": 63, "Mn": 101, "Te": 83, "Se": 76}, "rms_displacement_along_one_axis_at_298_K_Å": {"Ba": 0.108, "Mn": 0.109, "Te": 0.107, "Se": 0.109}, "rms_displacement_along_one_axis_at_0_K_Å": {"Ba": 0.041, "Mn": 0.049, "Te": 0.041, "Se": 0.046}, "rms_displacement_by_axis_at_298_K_Å": {"Ba": {"a": 0.11, "b": 0.105, "c": 0.109}, "Mn": {"a": 0.108, "b": 0.106, "c": 0.112}, "Te": {"a": 0.112, "b": 0.096, "c": 0.113}, "Se": {"a": 0.107, "b": 0.114, "c": 0.105}}}, "ground_state": {"method": "r²SCAN+rVV10", "program": "dft", "energy_above_hull_meV_per_atom": 0, "magnetic_order": "antiferromagnetic"}, "notes_on_the_results": {"notes": ["The optical frequencies at Γ are without the shift of the longitudinal modes, which takes none above the highest.", "The zone's boundary is listed only where a wave doubles the cell. The softest mode there has 45% of its kinetic energy on Ba, 25% on Se and 21% on Te, and moves the atoms mostly along b.", "The forces are those of its calculated antiferromagnetic order at 0 K."]}, "run_times": {"this_property": ["r²SCAN+rVV10 single point, 163 runs (spin-polarised): from 68 s (48 atoms, 24 k-points) to 4.1 min (96 atoms, 12 k-points) on 16 vCPUs (AMD EPYC), summing to 7.3 h.", "PBEsol+U single point, 2 runs (48 atoms, spin-polarised): 16 s (8 k-points) and 66 s (36 k-points) on 16 vCPUs (AMD EPYC).", "PBEsol+U relaxation (48 atoms, 8 k-points, spin-polarised, 5 steps): 33 s on 16 vCPUs (AMD EPYC).", "PBEsol+U single point with band energies, 2 runs (48 atoms, 36 k-points, spin-polarised): 64 s (bands at 5 k-points) and 2.1 min (bands at 34 k-points) on 16 vCPUs (AMD EPYC).", "PBEsol+U DFPT permittivity and Born charges with their ground state (48 atoms, 18 k-points, further k-points of its own for the field's response, spin-polarised): 7.8 min on 16 vCPUs (AMD EPYC).", "phonopy, phonon spectrum and thermal properties from given force constants (24 atoms): 5 s on 4 vCPUs (AMD EPYC).", "phonopy, phonon density of states from given force constants (24 atoms): 3 s on 4 vCPUs (AMD EPYC).", "phonopy, phonon dispersion from given force constants (24 atoms): 2 s on 4 vCPUs (AMD EPYC).", "Together these used 120 vCPU-hours."]}}